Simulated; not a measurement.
{"formula": "Ca2MgPd3As4", "space_group": "P-4m2", "property": "optical response and colour of a metal", "method": {"name": "r²SCAN", "program": "dft", "known_error": "In our tests on 21 metals, its reflectance near 633 nm missed the measured one by 4 percentage points in the median, but by 19 to 28 in copper, TiN and AuAl₂, and in an earlier test by 38 in VN."}, "notes": ["The spectrum is that of independent particles, without local fields or spin–orbit coupling. The free electrons' damping isn't calculated, but taken as 0.1 eV. The transitions between bands are smeared by 0.1 eV, and their lifetimes, which would smooth peaks and dips, are left out.", "A reflectance is a flat surface's at normal incidence, and the colour is that of its mirror reflection in daylight. They and ε are means over polarisations. The film is free-standing and has that mean ε, and the sunlight is AM1.5G. The sphere is far smaller than the wavelength, and a value for a range is a mean over photon energy. The dip is the lowest clear local minimum from 390 to 750 nm, and its place is only rough.", "The lowest plasmon is taken as the first energy at which ε₁ rises through zero with an ε₂ under 2, or under 5 if that zero is sharp. The strongest peak of energy loss can lie far higher. Over 8 eV ε₁ often grazes zero, so the plasmon can be many eV wide, and another zero could have counted. Its energy hasn't been tested against measurement."], "structure": {"cell": {"a": 4.232, "c": 10.941}, "sites": [["Ca", "2g", 0, 0.5, 0.2561], ["Mg", "1a", 0, 0, 0], ["Pd", "1b", 0.5, 0.5, 0], ["Pd", "2g", 0, 0.5, 0.6278], ["As", "1c", 0.5, 0.5, 0.5], ["As", "1d", 0, 0, 0.5], ["As", "2g", 0, 0.5, 0.8541]], "relaxed_in": "r²SCAN", "starting_structure": "a calculated one from the Alexandria database"}, "values": {"unscreened_plasma_energy_of_free_electrons_eV": 3.33, "least_unscreened_plasma_energy_over_polarisations_eV": 2.53, "polarisation_of_plasmon_and_onset": "across c", "lowest_plasmon_eV": 14.83, "interband_onset_eV": null, "reflectance_percent": {"450 nm": 32, "550 nm": 31, "633 nm": 42, "650 nm": 46}, "permittivity_at_633_nm": {"ε1": -1.0, "ε2": 6.0}, "dip_in_reflectance": {"wavelength_nm": 480, "reflectance_percent": 28}, "interband_ε2": {"0.5 eV": 53, "0.75 eV": 33, "1 eV": 24, "1.25 eV": 18, "1.5 eV": 14, "2 eV": 5.8, "3 eV": 8.3, "5 eV": 7.3}, "plasmonic_quality_−ε1/ε2_at_633_nm": 0.17, "colour_CIELAB": {"L*": 64, "a*": 9, "b*": 2, "C*": 10}, "sunlight_absorbed_by_an_opaque_piece_percent": 48, "daylight_through_a_10_nm_film_percent": 53, "width_of_hyperbolic_range_eV": 0.0, "absorption_of_a_small_sphere_in_water_um2_per_um3": {"400 to 700 nm": 22, "700 to 1350 nm": 8.8}, "mean_interband_ε2_from_800_to_2500_nm": 27}, "ground_state": {"method": "r²SCAN", "program": "dft", "energy_above_hull_meV_per_atom": 75, "magnetic_order": "none"}, "notes_on_the_results": {"notes": ["The free electrons' plasma energy is 3.33 eV (3.7 across c and 2.5 along c). The plasmon is given for light polarised across c, where the crystal conducts best. That polarisation's ε₁ first rises through zero at 2.19 eV, but with an ε₂ of 5.3 that is too damped to count as a plasmon. The lowest zero that is sharp, or has little loss, is the plasmon at 14.83 eV.", "Up to 8 eV, the mean ε₂ of the transitions between bands has a local peak of 10 at 3.8 eV. For light polarised across c, the ε₂ of the transitions between bands is already over 1 at 0.3 eV, the lowest energy that is looked at, so no onset is given. A clear window, in which it stays under 1 just above the plasmon, is looked for only where the plasmon lies under 5 eV.", "At 633 nm, by axis, ε is −3.1 + 5.7i across c and 3.3 + 6.7i along c. Depending on the polarisation, it reflects 49% across c and 29% along c, a contrast of 19 points by the unrounded values.", "Between 0.5 and 5 eV, a small sphere of it in water absorbs with its most prominent peak at 1.97 eV, where its cross-section for each volume is 30 μm² per μm³ and ε is −2.9 + 5.7i for the polarisation that absorbs most. By 5 eV that cross-section has risen further, to 53. The sphere's plasmon needs ε₁ near −3.5 and a small ε₂.", "From 5.09 eV to 5.98 eV, ε₁ is negative for one polarisation and positive for another, and that is the widest of several such stretches. But to count as hyperbolic it has to be larger in size than ε₂ in both, and no such range is 0.05 eV wide. Within that stretch it comes nearest at 5.84 eV, where ε is 1.1 + 6.9i across c and −0.77 + 6.0i along c."]}, "run_times": {"this_property": ["r²SCAN single point with independent-particle optics (10 atoms, 300 k-points, 75-point k-mesh for the optics, 155 bands, k·p interpolation between the k-points): 77 s on 4 vCPUs (AMD EPYC)."]}}